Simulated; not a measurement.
{"material": "amorphous SiO₂/largely crystalline HfO₂ with an oxide layer of Eu", "family": "dipole layers between amorphous silica and largely crystalline hafnia", "design": {"dopant": "Eu", "codopant": null, "share": 50}, "added_cations_1e14_per_cm2": {"Eu": 7.26}, "method": "Learned potentials made this structure. NEP89 quenched the two films, and PET-MAD relaxed them, and then, with every mass set to 25 u, melted the middle of the stack at 5000 K, held it at 3200 K for 4.5 ps, cooled it to 1400 K in 9 ps and then to 100 K, and relaxed it. r²SCAN in VASP at 420 eV (PAW, Γ point, dipole correction) then relaxed it for up to 12 steps, towards 0.12 eV/Å. Atoms tagged 0 stayed where the potentials put them, and those tagged 2 moved as one body. A threshold shift is the vacuum step of a blank, which is the same stack with a layer of HfO₂, less this stack's. The learned potential is poor for open 4f shells, so it melted Y in place of Eu, and only the DFT relaxation tells the two apart. There Eu is trivalent, with its 4f electrons held in the core, so their levels are left out of the gap. Our DFT code has no PAW file of Eu, Gd or Yb with 4f in the core, so VASP calculated these cells. The undoped ones are our DFT code's.", "check_against_measurements": "This method missed its check: for six elements, differences between mean shifts were 0.32 V off, where 0.25 was allowed and predicting no change gives 0.44. That supports a large change's direction, and not its size. The other quantities are unchecked. No measured shift was compared for Eu.", "limits": "There is no silicon channel, gate metal or fixed charge, and the layer was put at the interface by hand. The potentials have no explicit long-range electrostatics. PET-MAD's energies favour large dipoles more than r²SCAN's do, so it probably exaggerates differences between layers. The slab's free faces can set its gap. The melt's height is fixed by an assumed volume for each oxide, which the added thickness mostly repeats.", "note": "This is one small glass. Its step scatters from glass to glass by 0.6 to 1.2 V, depending on the layer, so only the mean of many is a prediction. A state's shares are of its weight inside VASP's PAW spheres, and another division would give other shares.", "zero_of_the_shifts": "The blank only adds HfO₂ to HfO₂, which should shift nothing, yet its vacuum step lies 0.26 ± 0.05 V from that of the stack with no layer, for an unknown cause. So the zero of these shifts is unsure by about that much, and those from the blank were mostly more negative than the measured ones.", "threshold_shift_of_all_cells_V": {"mean": -0.406, "standard_error": 0.071, "cells": 128, "mean_from_the_stack_with_no_layer": -0.141}, "r2SCAN": {"vacuum_step_hafnia_less_silica_eV": -1.583, "slab_gap_eV": 4.141, "highest_filled_state_shares": {"O": 0.88, "Si": 0.0, "Hf": 0.05, "Eu": 0.07}, "lowest_empty_state_shares": {"O": 0.15, "Si": 0.0, "Hf": 0.82, "Eu": 0.03}, "threshold_shift_V": -0.035, "largest_force_left_eV_per_angstrom": 0.174, "dopants": {"Eu": {"effective_coordination_number": 5.55, "oxygen_bond_angstrom": 2.328, "share_of_its_oxygens_on_Si": 0.3, "share_of_its_oxygens_on_Hf": 0.76}}, "Si_O_Si_bridges": 43, "oxygens_on_one_Si": 10, "O_O_bonds": 0}, "structure_from_the_learned_potentials": {"cell_angstrom": [10.5, 10.5, 29.0], "elements": "O O O O Si O Si O O O O O Si O O Si Si Si O Si Si O O O Si O Si O O Si O O O Si O O O O O Si Si O O Si O O O O O Si Si O O O O O O Si Si O Si O O O Si Si O O Si O O Si O O Hf Hf O O O O O O O O O Hf Hf O Hf O Hf Hf Hf Hf O O Hf O Hf O O O O O O O O Hf Hf O Hf Hf Hf O O O Hf O O O O O O Hf O Hf O O O O O O Hf Hf O O O Hf O O O O Hf Hf O O Eu Eu O Eu O O Eu O O Eu O O O O O Eu Eu Eu", "tags": "10110000110111101011100100001110110111110001000101110100000011100101001011211212112221121211122221221211121222221122222121121111121221211112221211111111111111111111", "positions_angstrom": [[3.231, 8.218, 10.107], [8.443, 6.073, 7.73], [6.201, 5.989, 12.847], [5.744, 0.055, 12.137], [9.724, 2.888, 8.211], [2.887, 0.908, 7.916], [4.263, 3.494, 6.884], [10.034, 6.24, 5.72], [0.739, 9.576, 9.989], [8.737, 3.418, 11.84], [4.219, 4.968, 6.217], [0.687, 5.078, 12.281], [3.4, 1.78, 9.181], [5.227, 6.615, 10.394], [2.474, 9.993, 11.93], [7.697, 0.242, 5.741], [3.61, 4.122, 14.165], [8.454, 5.959, 6.097], [9.145, 2.043, 9.488], [2.083, 5.765, 12.021], [5.657, 7.168, 11.87], [3.634, 6.554, 8.078], [2.22, 6.694, 5.914], [6.952, 1.887, 10.857], [1.938, 1.7, 6.829], [7.77, 4.581, 5.506], [6.352, 8.117, 6.0], [4.83, 7.526, 5.856], [7.572, 4.188, 9.549], [6.007, 0.609, 10.611], [6.23, 6.106, 15.639], [3.028, 2.708, 6.128], [8.911, 8.806, 8.909], [8.73, 5.342, 9.161], [8.655, 2.882, 7.024], [3.248, 5.256, 13.04], [6.879, 8.244, 11.971], [1.872, 7.404, 12.251], [3.218, 9.6, 18.029], [6.391, 5.184, 14.272], [7.491, 9.409, 8.384], [9.236, 10.458, 5.297], [0.541, 7.594, 7.815], [2.975, 8.444, 11.702], [6.641, 9.567, 5.268], [3.904, 3.24, 8.476], [10.012, 4.357, 8.846], [6.674, 9.976, 9.676], [6.643, 8.289, 7.583], [3.72, 6.703, 9.69], [8.11, 2.922, 10.426], [10.489, 9.833, 15.411], [7.672, 0.173, 7.375], [4.374, 8.035, 12.459], [0.144, 10.117, 7.582], [0.609, 8.67, 5.414], [5.844, 3.1, 6.712], [0.024, 8.908, 8.663], [0.727, 7.261, 6.214], [7.322, 1.73, 5.189], [1.316, 0.295, 10.938], [3.004, 4.609, 15.594], [2.745, 5.671, 10.494], [1.306, 0.767, 5.657], [0.179, 10.134, 5.952], [6.707, 9.536, 12.971], [0.671, 2.4, 7.63], [0.363, 0.895, 12.094], [3.73, 6.478, 6.481], [7.495, 7.1, 5.455], [4.646, 1.119, 9.941], [7.357, 3.101, 6.095], [7.74, 9.2, 19.599], [2.246, 1.858, 19.202], [7.415, 7.03, 23.383], [7.279, 7.202, 19.892], [8.606, 0.416, 17.528], [8.563, 1.78, 23.811], [3.161, 2.676, 13.685], [8.889, 3.531, 21.998], [9.016, 7.012, 18.847], [10.35, 8.824, 20.113], [3.313, 5.276, 23.808], [0.915, 3.527, 21.805], [0.876, 8.779, 23.764], [0.994, 3.342, 19.42], [10.186, 1.359, 16.532], [8.564, 8.778, 23.811], [8.397, 3.563, 19.699], [6.164, 3.532, 21.798], [4.004, 7.238, 19.428], [7.116, 1.934, 17.199], [0.512, 6.826, 19.516], [7.416, 3.53, 23.384], [3.319, 8.784, 23.807], [6.123, 8.781, 23.752], [4.755, 8.782, 22.278], [1.628, 5.261, 18.593], [10.007, 8.78, 22.289], [3.318, 1.78, 23.807], [7.309, 1.909, 19.328], [3.634, 3.53, 21.99], [2.242, 7.902, 19.844], [4.555, 5.468, 20.103], [5.075, 8.798, 20.181], [3.639, 7.031, 21.998], [0.523, 10.39, 17.957], [4.754, 1.782, 22.278], [7.418, 0.029, 23.384], [0.874, 1.782, 23.766], [10.006, 1.781, 22.29], [2.168, 3.529, 23.388], [6.198, 0.16, 19.677], [9.058, 7.227, 14.169], [8.888, 7.033, 21.993], [6.118, 5.281, 23.755], [2.168, 7.03, 23.389], [6.165, 7.029, 21.796], [0.917, 7.033, 21.804], [7.815, 3.92, 17.708], [3.638, 0.033, 21.991], [7.241, 5.172, 19.921], [2.844, 7.804, 15.737], [2.173, 0.03, 23.39], [4.723, 1.381, 20.061], [8.74, 8.96, 14.87], [2.457, 0.605, 15.946], [9.964, 2.197, 20.187], [5.301, 2.892, 17.234], [0.871, 5.284, 23.756], [0.244, 2.03, 14.688], [8.561, 5.283, 23.808], [4.752, 5.28, 22.28], [1.997, 5.98, 16.608], [6.122, 1.783, 23.751], [3.925, 6.423, 17.586], [10.07, 4.995, 20.158], [1.798, 9.283, 16.611], [8.309, 1.851, 15.551], [8.891, 0.03, 21.998], [0.917, 0.029, 21.809], [6.166, 0.029, 21.798], [9.305, 9.129, 18.276], [10.002, 5.283, 22.284], [8.176, 10.253, 13.241], [5.253, 4.056, 14.298], [5.18, 7.888, 16.277], [9.171, 5.644, 12.484], [7.936, 4.691, 14.328], [9.076, 1.858, 13.372], [6.106, 7.16, 18.319], [6.416, 9.028, 14.513], [8.727, 5.898, 16.202], [0.728, 7.75, 17.63], [5.834, 0.293, 17.655], [1.769, 10.142, 19.792], [8.33, 8.207, 16.65], [2.136, 1.542, 10.234], [0.23, 5.569, 15.935], [0.035, 2.907, 17.725], [8.916, 6.259, 10.439], [5.621, 4.836, 18.203], [1.945, 1.059, 13.848], [3.813, 1.325, 17.726]]}, "structure_after_r2SCAN": {"cell_angstrom": [10.5, 10.5, 29.0], "elements": "O O O O Si O Si O O O O O Si O O Si Si Si O Si Si O O O Si O Si O O Si O O O Si O O O O O Si Si O O Si O O O O O Si Si O O O O O O Si Si O Si O O O Si Si O O Si O O Si O O Hf Hf O O O O O O O O O Hf Hf O Hf O Hf Hf Hf Hf O O Hf O Hf O O O O O O O O Hf Hf O Hf Hf Hf O O O Hf O O O O O O Hf O Hf O O O O O O Hf Hf O O O Hf O O O O Hf Hf O O Eu Eu O Eu O O Eu O O Eu O O O O O Eu Eu Eu", "tags": "10110000110111101011100100001110110111110001000101110100000011100101001011211212112221121211122221221211121222221122222121121111121221211112221211111111111111111111", "positions_angstrom": [[3.283, 8.129, 10.097], [8.443, 6.073, 7.73], [6.375, 5.996, 12.781], [5.762, 0.039, 12.085], [9.724, 2.888, 8.211], [2.887, 0.908, 7.916], [4.263, 3.494, 6.884], [10.034, 6.24, 5.72], [0.799, 9.491, 9.964], [8.797, 3.482, 11.728], [4.219, 4.968, 6.217], [0.974, 4.78, 12.195], [3.421, 1.78, 9.169], [5.344, 6.578, 10.316], [2.513, 9.865, 11.884], [7.697, 0.242, 5.741], [3.96, 3.969, 14.002], [8.454, 5.959, 6.097], [9.117, 2.039, 9.463], [2.306, 5.59, 11.983], [5.769, 7.124, 11.794], [3.634, 6.554, 8.078], [2.22, 6.694, 5.914], [6.958, 1.919, 10.857], [1.938, 1.7, 6.829], [7.77, 4.581, 5.506], [6.352, 8.117, 6.0], [4.83, 7.526, 5.856], [7.558, 4.221, 9.498], [6.024, 0.637, 10.584], [6.476, 6.019, 15.557], [3.028, 2.708, 6.128], [8.913, 8.82, 8.914], [8.743, 5.356, 9.147], [8.655, 2.882, 7.024], [3.508, 5.186, 13.005], [6.944, 8.238, 11.798], [1.97, 7.22, 12.219], [3.532, 9.271, 17.458], [6.66, 5.163, 14.162], [7.491, 9.409, 8.384], [9.236, 10.458, 5.297], [0.541, 7.594, 7.815], [3.04, 8.32, 11.692], [6.641, 9.567, 5.268], [3.904, 3.24, 8.476], [10.012, 4.357, 8.846], [6.681, 9.999, 9.657], [6.643, 8.289, 7.583], [3.823, 6.642, 9.663], [8.091, 2.958, 10.377], [10.666, 9.747, 15.148], [7.672, 0.173, 7.375], [4.464, 7.946, 12.414], [0.144, 10.117, 7.582], [0.609, 8.67, 5.414], [5.844, 3.1, 6.712], [0.024, 8.908, 8.663], [0.727, 7.261, 6.214], [7.322, 1.73, 5.189], [1.388, 0.196, 10.881], [3.325, 4.278, 15.472], [2.93, 5.542, 10.456], [1.306, 0.767, 5.657], [0.179, 10.134, 5.952], [6.809, 9.517, 12.798], [0.671, 2.4, 7.63], [0.416, 0.807, 12.0], [3.73, 6.478, 6.481], [7.495, 7.1, 5.455], [4.68, 1.138, 9.898], [7.357, 3.101, 6.095], [7.93, 8.867, 19.336], [2.416, 1.687, 18.769], [7.614, 6.738, 22.979], [7.614, 6.802, 19.569], [8.914, 0.258, 17.397], [8.762, 1.489, 23.407], [3.576, 2.56, 13.394], [9.088, 3.24, 21.594], [9.268, 6.737, 18.399], [10.581, 8.51, 19.773], [3.511, 4.985, 23.404], [1.114, 3.236, 21.401], [1.075, 8.488, 23.359], [1.218, 3.146, 19.152], [10.463, 1.16, 16.35], [8.763, 8.487, 23.407], [8.704, 3.192, 19.13], [6.362, 3.241, 21.394], [4.266, 6.895, 19.128], [7.313, 1.582, 16.847], [0.751, 6.563, 19.127], [7.614, 3.238, 22.98], [3.517, 8.492, 23.403], [6.321, 8.49, 23.348], [4.953, 8.491, 21.874], [1.811, 5.008, 18.186], [10.205, 8.489, 21.885], [3.516, 1.489, 23.403], [7.46, 1.611, 18.98], [3.833, 3.238, 21.586], [2.468, 7.598, 19.382], [4.788, 5.101, 19.722], [5.094, 8.626, 19.82], [3.838, 6.739, 21.594], [0.8, 10.124, 17.683], [4.953, 1.49, 21.873], [7.617, -0.263, 22.98], [1.072, 1.49, 23.362], [10.205, 1.49, 21.886], [2.367, 3.237, 22.984], [6.392, -0.177, 19.311], [9.234, 7.3, 14.008], [9.086, 6.742, 21.589], [6.316, 4.989, 23.351], [2.367, 6.738, 22.984], [6.364, 6.737, 21.392], [1.116, 6.741, 21.4], [7.976, 3.523, 17.241], [3.836, -0.259, 21.587], [7.549, 4.827, 19.422], [2.969, 7.571, 15.35], [2.371, -0.262, 22.985], [4.852, 1.003, 19.631], [8.859, 9.036, 14.664], [2.473, 0.468, 15.706], [10.212, 1.884, 19.853], [5.544, 2.542, 16.762], [1.069, 4.993, 23.352], [0.407, 2.049, 14.586], [8.759, 4.991, 23.403], [4.95, 4.988, 21.876], [2.254, 5.783, 16.224], [6.321, 1.491, 23.347], [4.12, 6.26, 17.258], [10.31, 4.761, 19.797], [1.937, 9.027, 16.224], [8.522, 1.314, 15.27], [9.089, -0.262, 21.594], [1.115, -0.262, 21.404], [6.364, -0.262, 21.394], [9.518, 8.948, 18.04], [10.201, 4.992, 21.879], [8.299, 10.187, 12.953], [5.592, 3.961, 14.151], [5.382, 8.012, 16.206], [9.502, 5.635, 12.418], [8.205, 4.672, 14.184], [9.22, 1.82, 13.175], [6.279, 6.963, 18.16], [6.563, 9.047, 14.352], [9.098, 5.947, 15.993], [0.888, 7.504, 17.221], [6.083, -0.127, 17.277], [2.199, 9.868, 19.47], [8.46, 8.218, 16.417], [2.192, 1.481, 10.245], [0.562, 5.428, 15.366], [-0.026, 2.783, 17.597], [9.002, 6.284, 10.4], [5.86, 4.6, 17.633], [2.122, 1.094, 13.639], [4.013, 1.096, 17.329]]}, "run_times": ["melt and quench of 2 cells with the learned potential PET-MAD, 64 runs (164 atoms): 2,331 to 5,099 s each on 4 vCPUs (AMD EPYC, Intel Xeon).", "r²SCAN relaxation in VASP, 128 runs (164 atoms): 930 to 4,250 s each on 16 vCPUs (AMD EPYC, Intel Xeon).", "HSE06 single point in VASP, 4 runs (164 atoms): 1,273 to 1,551 s each on 16 vCPUs (AMD EPYC)."]}